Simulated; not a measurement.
{"step": "N2H4* → NH2NH* + H*", "covered_by": "C6H6*, 2 in the cell, or 1.2 a nm²", "abbreviations": {"C6H6": "benzene, C6H6"}, "face": "Mo(321)", "about": "Part of a network of reactions for the thermal atomic layer deposition of Mo on itself. The slab was cut from the crystal at rev-vdW-DF2's lattice (a = 3.149 Å), and is 8.2 Å thick, with its lowest 45% of atoms held. It has narrow (110) terraces, between close-packed steps. In rev-vdW-DF2's tests of this slab with Cl, CO and an adatom, a finer k-mesh than the energies' moved an energy of adsorption by up to 0.02 eV (0.9%), a wider cell (where the site was the same) by 0.010 eV (0.5%), and more held layers by 0.007 eV (0.4%), where the percentages are of those energies' mean size.", "method": "Plane-wave PAW DFT in our DFT code. rev-vdW-DF2 made the structures and vibrations, from starts that learned potentials proposed, and r²SCAN+rVV10, optB88-vdW and RPBE are single points on those structures. optB88-vdW is close kin to rev-vdW-DF2, so their agreement shows little. RPBE has no dispersion, so it binds large fragments too weakly, to the slab and to each other. A star marks what is adsorbed. Energies are electronic, with no zero-point energy unless they say so. PET-MAD ran with D3 dispersion. The slab is Mo99, with its lowest 45 atoms held, in a cell of 1.67 nm² by 25 Å, with a dipole correction. Its k-mesh is 2×2 shifted for structures and 2×2 shifted for energies, which are extrapolated from a Gaussian smearing of 0.2 eV. Each energy had a search for lower electronic states. rev-vdW-DF2's also tested for a magnet, and the other methods have spin only where it found one. In a bond or a structure the slab's atoms are marked (s) and the layer's (l), and z is from the slab's highest atom under the layer alone. Atoms count as bonded within 1.22 times the sum of their covalent radii plus 0.1 Å, and hollows of different stacking aren't told apart. Wavenumbers are with the slab held still, so by the reduced mass the stretch of a bond to one of its atoms is too low, by up to about half where that atom is much the lighter. The layer is held still too, so the stretch of a heavy atom's bond to one of its light atoms can be several times too low. The layer's copies are spectators, and whatever the equation names is added to them. Every structure has that same count, which stay whole on the slab but are arranged anew, and its energy is taken against the layer alone, as its own search arranged it, which needn't be the lowest way. What is added can squeeze the spectators into the rest of a small cell, which can cost more than on a wide face at this coverage. Only a metal atom that is added, bare or in a complex, may bond to spectators, and not if one of its ligands is their like. Any other bond to one counts as another species, and so as another step. Whether such a layer would form, or last at a process's temperature, isn't tested here. Each reactant and product is at its lowest found, in a cell of its own with the whole layer.", "the_layer_alone_in_rev-vdW-DF2": {"copies_by_their_bonds": {"C to 1 Mo (×2); C to 2 Mo (×4)": 2}}, "search": "The learned potential PET-MAD began 18 scans and 40 guesses with the bonds half made, tried tops in 112 further arrangements of the spectators, and refined the lowest. DFT tried 3 of its lowest paths, and a lower one may exist. Moves between sites, of the spectators too, are taken to be faster than the step.", "known_errors": ["Against 15 barriers of small molecules on Ru, Rh, Ir and NiAl, derived from measurements (three are those of functionals that match molecular beams, one of them RPBE), the mean absolute error was 0.41 eV (46% of the mean size) in rev-vdW-DF2, 0.50 (55%) in r²SCAN+rVV10, 0.35 (39%) in optB88-vdW and 0.16 (18%) in RPBE. On average rev-vdW-DF2 put the 7 from the gas 0.56 eV (77%) too low, the 5 splittings on the surface 0.29 eV (31%) too low and the 3 recombinations 0.28 eV (22%) too high. In rev-vdW-DF2, 29 differences between them of over 0.2 eV (0.87 on average) were 58% off, and 86% had the right sign. So rev-vdW-DF2 missed our pass mark (0.2 eV and 25%, with differences under 50% off and 85% right in sign). RPBE met it. Trends between faces are barely tested. No measured case had a halogen, a precursor or a large ligand, or was on Mo or a silicide.", "That check is of clean faces. Among spectators only two values were checked, water's binding among O on Ru and CO's barrier to burning among O on Rh (with 0.44 of a layer, against the measured 0.5), and the mean absolute error was 0.18 eV (20% of the mean size) in rev-vdW-DF2, 0.33 (37%) in r²SCAN+rVV10, 0.18 (21%) in optB88-vdW and 0.27 (30%) in RPBE. These are too few for a pass.", "A lower arrangement may exist. A fragment that is no step's reactant has seldom had such a start.", "Of 161 random states and tops on covered faces, a search twice as long from another seed found one lower by over 0.1 eV for 29 (18%), by 1.12 eV at most, and only a higher one for 25. It found one for 1 of the 2 that had none.", "In 14 random cases with no spin in the narrower cells, VASP's r²SCAN+rVV10 gave the saddles' heights over their two ends within 0.008 eV of this program's on average (1.0% of their mean size), and 0.04 eV at worst."], "outcome": "The top is a saddle that was converged on DFT's forces, with a negative curvature along its mode. DFT relaxations from its two sides gave the structures before and after it. Those could stop at 0.05 eV/Å, so either may be a shelf and no true minimum.", "top_above_the_reactants_eV": {"covered": {"rev-vdW-DF2": 0.53, "r²SCAN+rVV10": 0.57, "optB88-vdW": 0.57, "RPBE": 0.6, "range": "0.07 eV, 12% of their mean size (0.04 eV without RPBE)"}, "clean": {"rev-vdW-DF2": 0.6, "r²SCAN+rVV10": 0.65, "optB88-vdW": 0.66, "RPBE": 0.81}}, "top_above_the_free_molecule_eV": {"covered": {"rev-vdW-DF2": -1.22, "r²SCAN+rVV10": -1.32, "optB88-vdW": -1.17, "RPBE": -0.36, "range": "0.96 eV, 94% of their mean size (0.15 eV without RPBE)", "signs": "agree"}, "clean": {"rev-vdW-DF2": -1.28, "r²SCAN+rVV10": -1.41, "optB88-vdW": -1.2, "RPBE": -0.33}}, "top_above_the_products_eV": {"covered": {"rev-vdW-DF2": 1.7, "r²SCAN+rVV10": 1.88, "optB88-vdW": 1.75, "RPBE": 1.74, "range": "0.18 eV, 10% of their mean size (0.18 eV without RPBE)"}, "clean": {"rev-vdW-DF2": 1.73, "r²SCAN+rVV10": 1.89, "optB88-vdW": 1.8, "RPBE": 1.84}}, "reaction_energy_eV": {"covered": {"rev-vdW-DF2": -1.17, "r²SCAN+rVV10": -1.31, "optB88-vdW": -1.18, "RPBE": -1.14, "range": "0.17 eV, 14% of their mean size (0.14 eV without RPBE)", "signs": "agree"}, "clean": {"rev-vdW-DF2": -1.14, "r²SCAN+rVV10": -1.24, "optB88-vdW": -1.15, "RPBE": -1.03}}, "rise_of_the_top_from_the_clean_face_eV": {"rev-vdW-DF2": 0.06, "r²SCAN+rVV10": 0.09, "optB88-vdW": 0.02, "RPBE": -0.04, "range": "0.13 eV, of values near zero (0.07 eV without RPBE)", "signs": "differ, but only by RPBE's"}, "rates": {"about": "By transition-state theory, at kT/h over the highest in free energy of the top and the two sides, with no tunnelling, diffusion or count of equivalent paths. Where two fragments meet, a constant is per site, and is to be multiplied by both coverages. The adsorbate's atoms vibrate harmonically on a rigid slab, with imaginary modes and those under 50 cm⁻¹ raised to that, which understates the entropy of what is loosely bound. They leave out the layer's own vibrations and the entropy of its arrangements.", "°C": [200, 300, 400], "forward": {"rev-vdW-DF2_zero_point_change_to_the_top_eV": -0.21, "rev-vdW-DF2_prefactor_over_the_top_at_300_°C_per_s": "4.6e+12", "log10_rate_constant_per_s": {"rev-vdW-DF2": [9.2, 9.8, 10.3], "r²SCAN+rVV10": [8.8, 9.5, 10.1], "optB88-vdW": [8.8, 9.5, 10.1], "RPBE": [8.5, 9.3, 9.8], "range": [0.7, 0.5, 0.5], "range_without_RPBE": [0.4, 0.3, 0.2]}}, "backward": {"rev-vdW-DF2_zero_point_change_to_the_top_eV": -0.06, "rev-vdW-DF2_prefactor_over_the_top_at_300_°C_per_s": "9.2e+12", "log10_rate_constant_per_s": {"rev-vdW-DF2": [-4.6, -1.5, 0.7], "r²SCAN+rVV10": [-6.5, -3.1, -0.6], "optB88-vdW": [-5.1, -1.9, 0.3], "RPBE": [-5.0, -1.8, 0.4], "range": [1.9, 1.6, 1.3], "range_without_RPBE": [1.9, 1.6, 1.3]}}, "from_the_gas": {"about": "Of an ideal gas that is trapped at every collision, and then either leaves or takes this step, on 15 sites a nm². It assumes a free way to where the path begins, which may be a ready hole in the layer, so the real chance may be orders of magnitude lower.", "collisions_per_site_and_s_at_10_Pa": [14000.0, 13000.0, 12000.0], "log10_chance_per_collision_if_the_way_in_is_free": {"rev-vdW-DF2": [0.0, 0.0, 0.0], "r²SCAN+rVV10": [0.0, 0.0, 0.0], "optB88-vdW": [0.0, 0.0, 0.0], "RPBE": [0.0, -0.1, -0.4], "range": [0.0, 0.1, 0.4], "range_without_RPBE": [0.0, 0.0, 0.0]}}}, "in_rev-vdW-DF2": {"apart": {"N2H4*": "N to 1 Mo (×2)", "H*": "H to 2 Mo", "NH2NH*": "N to 2 Mo; N to 1 Mo"}, "along_the_path": {"before": {"eV_against_the_top_on_the_structures_mesh": -0.52, "parting_N1–H3_Å": 1.04, "bonded": "N to 1 Mo (×2)"}, "top": {"eV_against_the_top_on_the_structures_mesh": 0.0, "parting_N1–H3_Å": 1.41, "bonded": "N to 1 Mo (×2); H to 2 Mo"}, "after": {"eV_against_the_top_on_the_structures_mesh": -1.22, "parting_N1–H3_Å": 3.22, "bonded": "N to 1 Mo (×2); H to 3 Mo"}}, "at_the_top": {"bonds_to_the_slab_Å": {"N1–Mo(s)": [2.13], "H3–Mo(s)": [2.04, 2.17], "N4–Mo(s)": [2.29]}, "own_bonds_Å": {"N1–H2": 1.03, "N1–N4": 1.44, "N4–H5": 1.03, "N4–H6": 1.04}, "bader_charge_e": -0.35, "bader_charges_e": {"N1": -0.75, "H2": 0.36, "H3": 0.04, "N4": -0.75, "H5": 0.37, "H6": 0.37}, "work_function_eV": {"the_layer_alone": 3.82, "with_it": 3.42}, "wavenumbers_cm-1": "1254i 94 166 234 334 393 487 560 867 925 1038 1047 1207 1291 1536 3191 3343 3371", "to_the_nearest_spectators_Å": ["H2–H(l) 3.10", "H6–H(l) 3.45"], "structure_Å": "N1 0.00 0.00 1.72; H2 -0.67 0.30 2.44; H3 -0.49 0.63 0.56; N4 1.28 0.66 1.85; H5 1.73 0.38 2.73; H6 1.17 1.69 1.82; Mo(s) -0.01 -1.29 0.02; Mo(s) -0.14 0.87 -1.57; Mo(s) 2.48 0.17 -0.03; H(l) -3.68 0.85 1.94; H(l) 1.80 5.07 2.03"}}, "notes": ["Some of the clean face's values are from a cell of another width."], "doubts": ["The barrier to getting through the layer from the gas has no estimate here, and may be what limits this step."], "run_times": ["a search for a fragment's layers with the learned potential PET-MAD (207 atoms): 6,317 s on 16 vCPUs (AMD EPYC).", "anneals by molecular dynamics, and relaxations with a learned potential, and not DFT (123 atoms): 147 s on one shared H100.", "relaxations with a learned potential, and not DFT (123 atoms): 2 s on one shared H100.", "rev-vdW-DF2 relaxation of a slab in our DFT code, 4 runs (123 atoms): 201 to 451 s each on 16 vCPUs (AMD EPYC).", "rev-vdW-DF2 single point on a slab in our DFT code, with a search for lower electronic states, 4 runs (123 to 129 atoms): 87 to 1,463 s each on 16 vCPUs (AMD EPYC, Intel Xeon).", "a search for a fragment's poses with the learned potential PET-MAD (105 atoms): 317 s on 16 vCPUs (Intel Xeon).", "a search for a step's saddles with the learned potential PET-MAD, 2 runs (105 to 129 atoms): 1,215 to 1,300 s each on 16 vCPUs (AMD EPYC, Intel Xeon).", "a search for a fragment's poses among spectators with the learned potential PET-MAD (129 atoms): 392 s on 16 vCPUs (Intel Xeon).", "rev-vdW-DF2 search for a saddle and its ends in our DFT code, with the learned potential PET-MAD choosing the steps (129 atoms): 1,863 s on 16 vCPUs (AMD EPYC).", "r²SCAN+rVV10 single point on a slab in our DFT code, with a search for lower electronic states, 2 runs (123 to 129 atoms): 251 to 324 s each on 16 vCPUs (AMD EPYC, Intel Xeon).", "optB88-vdW single point on a slab in our DFT code, with a search for lower electronic states, 2 runs (123 to 129 atoms): 87 to 144 s each on 16 vCPUs (Intel Xeon).", "RPBE single point on a slab in our DFT code, with a search for lower electronic states, 2 runs (123 to 129 atoms): 43 to 237 s each on 16 vCPUs (AMD EPYC, Intel Xeon).", "rev-vdW-DF2 force constants of an adsorbate by finite differences in our DFT code (129 atoms): 963 s on 16 vCPUs (AMD EPYC)."]}